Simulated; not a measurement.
{"series": "Responses to fields and strains: Fluorite oxides with 1 Ca on cation sites and 1 anion vacancy, in a cell of 32 formula units, as a (001) film at -2% strain", "what_changes": "the host", "about": "These values are gathered from the members' own records, and the series may have further members that aren't given here. A pair of members is compared in the methods that have both. The methods disagree on it if two put it in opposite orders, each by more than any stated margin, and it's otherwise too close to tell if one is within that margin. Signs are counted likewise. A percentage is null where the mean size is within the margin. Agreement between methods doesn't show that they're right.", "quantities": [{"quantity": "the polar phase's static permittivity normal to the film", "methods_and_checks": ["DFT, for one domain at 0 K, from structures that the learned potential PET-MAD proposed. Each functional has its own relaxations. Against measurements, the static permittivity of stress-free cells in r²SCAN+rVV10 had errors of −31 to +145% (8 values) in HfO2 and its alloys and −11 to +27% (6 values) in ZrO2 and its alloys."], "members": [{"member": "Hf0.5Zr0.5O2", "r²SCAN+rVV10": 24.3, "r²SCAN": 24.6, "PBEsol": 25.1, "LDA": 24.5}, {"member": "HfO2", "r²SCAN+rVV10": 21.0, "r²SCAN": 21.4, "PBEsol": 21.9, "LDA": 21.0}, {"member": "ZrO2", "r²SCAN+rVV10": 27.1, "r²SCAN": 27.5, "PBEsol": 27.9, "LDA": 27.4}], "agreement": {"margin": 0.3, "all methods": {"on_each_member's_sign": {"agree": 3, "disagree": 0}, "on_each_pair's_order": {"agree": 3, "disagree": 0}}, "r²SCAN against r²SCAN+rVV10": {"on_each_member's_sign": {"agree": 3, "disagree": 0}, "on_each_pair's_order": {"agree": 3, "disagree": 0}, "mean_difference": 0.367, "mean_absolute_difference_as_percent_of_the_mean_size": 1.5, "mean_absolute_difference_in_changes_between_members_as_percent_of_their_mean_size": 1.6}, "PBEsol against r²SCAN+rVV10": {"on_each_member's_sign": {"agree": 3, "disagree": 0}, "on_each_pair's_order": {"agree": 3, "disagree": 0}, "mean_difference": 0.833, "mean_absolute_difference_as_percent_of_the_mean_size": 3.5, "mean_absolute_difference_in_changes_between_members_as_percent_of_their_mean_size": 1.6}, "LDA against r²SCAN+rVV10": {"on_each_member's_sign": {"agree": 3, "disagree": 0}, "on_each_pair's_order": {"agree": 3, "disagree": 0}, "mean_difference": 0.167, "mean_absolute_difference_as_percent_of_the_mean_size": 0.7, "mean_absolute_difference_in_changes_between_members_as_percent_of_their_mean_size": 4.9}}}, {"quantity": "the polar phase's e33, in C/m²", "methods_and_checks": ["DFT, for one domain at 0 K, from structures that the learned potential PET-MAD proposed. Each functional has its own relaxations. Signs are for an axis along the polarisation, as counted from the fluorite structure. This quantity wasn't checked against measurements in HfO2 or ZrO2."], "members": [{"member": "Hf0.5Zr0.5O2", "r²SCAN+rVV10": -0.81, "r²SCAN": -0.58, "PBEsol": -0.71, "LDA": -0.96}, {"member": "HfO2", "r²SCAN+rVV10": -0.76, "r²SCAN": -0.58, "PBEsol": -0.68, "LDA": -0.86}, {"member": "ZrO2", "r²SCAN+rVV10": -0.88, "r²SCAN": -0.62, "PBEsol": -0.77, "LDA": -1.09}], "agreement": {"margin": 0.015, "all methods": {"on_each_member's_sign": {"agree": 3, "disagree": 0}, "on_each_pair's_order": {"agree": 2, "disagree": 0, "too_close_to_tell": 1}}, "r²SCAN against r²SCAN+rVV10": {"on_each_member's_sign": {"agree": 3, "disagree": 0}, "on_each_pair's_order": {"agree": 2, "disagree": 0, "too_close_to_tell": 1}, "mean_difference": 0.223, "mean_absolute_difference_as_percent_of_the_mean_size": 27.3, "mean_absolute_difference_in_changes_between_members_as_percent_of_their_mean_size": 66.7}, "PBEsol against r²SCAN+rVV10": {"on_each_member's_sign": {"agree": 3, "disagree": 0}, "on_each_pair's_order": {"agree": 3, "disagree": 0}, "mean_difference": 0.0967, "mean_absolute_difference_as_percent_of_the_mean_size": 11.8, "mean_absolute_difference_in_changes_between_members_as_percent_of_their_mean_size": 25.0}, "LDA against r²SCAN+rVV10": {"on_each_member's_sign": {"agree": 3, "disagree": 0}, "on_each_pair's_order": {"agree": 3, "disagree": 0}, "mean_difference": -0.153, "mean_absolute_difference_as_percent_of_the_mean_size": 18.8, "mean_absolute_difference_in_changes_between_members_as_percent_of_their_mean_size": 91.7}}}, {"quantity": "the polar phase's d33 with its plane clamped, in pm/V", "methods_and_checks": ["DFT, for one domain at 0 K, from structures that the learned potential PET-MAD proposed. Each functional has its own relaxations. Signs are for an axis along the polarisation, as counted from the fluorite structure. This quantity wasn't checked against measurements in HfO2 or ZrO2."], "members": [{"member": "Hf0.5Zr0.5O2", "r²SCAN+rVV10": -1.96, "r²SCAN": -1.4, "PBEsol": -1.77, "LDA": -2.28}, {"member": "HfO2", "r²SCAN+rVV10": -1.78, "r²SCAN": -1.35, "PBEsol": -1.64, "LDA": -2.0}, {"member": "ZrO2", "r²SCAN+rVV10": -2.21, "r²SCAN": -1.54, "PBEsol": -1.98, "LDA": -2.67}], "agreement": {"margin": 0.05, "all methods": {"on_each_member's_sign": {"agree": 3, "disagree": 0}, "on_each_pair's_order": {"agree": 2, "disagree": 0, "too_close_to_tell": 1}}, "r²SCAN against r²SCAN+rVV10": {"on_each_member's_sign": {"agree": 3, "disagree": 0}, "on_each_pair's_order": {"agree": 2, "disagree": 0, "too_close_to_tell": 1}, "mean_difference": 0.553, "mean_absolute_difference_as_percent_of_the_mean_size": 27.9, "mean_absolute_difference_in_changes_between_members_as_percent_of_their_mean_size": 55.8}, "PBEsol against r²SCAN+rVV10": {"on_each_member's_sign": {"agree": 3, "disagree": 0}, "on_each_pair's_order": {"agree": 3, "disagree": 0}, "mean_difference": 0.187, "mean_absolute_difference_as_percent_of_the_mean_size": 9.4, "mean_absolute_difference_in_changes_between_members_as_percent_of_their_mean_size": 20.9}, "LDA against r²SCAN+rVV10": {"on_each_member's_sign": {"agree": 3, "disagree": 0}, "on_each_pair's_order": {"agree": 3, "disagree": 0}, "mean_difference": -0.333, "mean_absolute_difference_as_percent_of_the_mean_size": 16.8, "mean_absolute_difference_in_changes_between_members_as_percent_of_their_mean_size": 55.8}}}, {"quantity": "the monoclinic phase's static permittivity normal to the film, with its long axis (when stress-free) along the film's normal and its twofold axis in the film's plane", "methods_and_checks": ["DFT, for one domain at 0 K, from structures that the learned potential PET-MAD proposed. Each functional has its own relaxations. Against measurements, the static permittivity of stress-free cells in r²SCAN+rVV10 had errors of −31 to +145% (8 values) in HfO2 and its alloys and −11 to +27% (6 values) in ZrO2 and its alloys."], "members": [{"member": "Hf0.5Zr0.5O2", "r²SCAN+rVV10": 15.1, "r²SCAN": 15.4, "PBEsol": 15.7, "LDA": 14.9}, {"member": "HfO2", "r²SCAN+rVV10": 14.3, "r²SCAN": 14.6, "PBEsol": 14.9, "LDA": 14.2}, {"member": "ZrO2", "r²SCAN+rVV10": 16.0, "r²SCAN": 16.2, "PBEsol": 16.5, "LDA": 15.6}], "agreement": {"margin": 0.2, "all methods": {"on_each_member's_sign": {"agree": 3, "disagree": 0}, "on_each_pair's_order": {"agree": 3, "disagree": 0}}, "r²SCAN against r²SCAN+rVV10": {"on_each_member's_sign": {"agree": 3, "disagree": 0}, "on_each_pair's_order": {"agree": 3, "disagree": 0}, "mean_difference": 0.267, "mean_absolute_difference_as_percent_of_the_mean_size": 1.8, "mean_absolute_difference_in_changes_between_members_as_percent_of_their_mean_size": 5.9}, "PBEsol against r²SCAN+rVV10": {"on_each_member's_sign": {"agree": 3, "disagree": 0}, "on_each_pair's_order": {"agree": 3, "disagree": 0}, "mean_difference": 0.567, "mean_absolute_difference_as_percent_of_the_mean_size": 3.7, "mean_absolute_difference_in_changes_between_members_as_percent_of_their_mean_size": 5.9}, "LDA against r²SCAN+rVV10": {"on_each_member's_sign": {"agree": 3, "disagree": 0}, "on_each_pair's_order": {"agree": 3, "disagree": 0}, "mean_difference": -0.233, "mean_absolute_difference_as_percent_of_the_mean_size": 1.5, "mean_absolute_difference_in_changes_between_members_as_percent_of_their_mean_size": 17.6}}}, {"quantity": "the tetragonal phase's static permittivity normal to the film, with its fourfold axis in the film's plane", "methods_and_checks": ["DFT, for one domain at 0 K, from structures that the learned potential PET-MAD proposed. Each functional has its own relaxations. Against measurements, the static permittivity of stress-free cells in r²SCAN+rVV10 had errors of −31 to +145% (8 values) in HfO2 and its alloys and −11 to +27% (6 values) in ZrO2 and its alloys."], "members": [{"member": "HfO2", "r²SCAN+rVV10": 68.4, "r²SCAN": 88.8, "PBEsol": 74.7, "LDA": 56.0}, {"member": "ZrO2", "r²SCAN+rVV10": 49.5, "r²SCAN": 56.1, "PBEsol": 53.1, "LDA": 42.7}], "agreement": {"margin": 0.6, "all methods": {"on_each_member's_sign": {"agree": 2, "disagree": 0}, "on_each_pair's_order": {"agree": 1, "disagree": 0}}, "r²SCAN against r²SCAN+rVV10": {"on_each_member's_sign": {"agree": 2, "disagree": 0}, "on_each_pair's_order": {"agree": 1, "disagree": 0}, "mean_difference": 13.5, "mean_absolute_difference_as_percent_of_the_mean_size": 22.9, "mean_absolute_difference_in_changes_between_members_as_percent_of_their_mean_size": 73.0}, "PBEsol against r²SCAN+rVV10": {"on_each_member's_sign": {"agree": 2, "disagree": 0}, "on_each_pair's_order": {"agree": 1, "disagree": 0}, "mean_difference": 4.95, "mean_absolute_difference_as_percent_of_the_mean_size": 8.4, "mean_absolute_difference_in_changes_between_members_as_percent_of_their_mean_size": 14.3}, "LDA against r²SCAN+rVV10": {"on_each_member's_sign": {"agree": 2, "disagree": 0}, "on_each_pair's_order": {"agree": 1, "disagree": 0}, "mean_difference": -9.6, "mean_absolute_difference_as_percent_of_the_mean_size": 16.3, "mean_absolute_difference_in_changes_between_members_as_percent_of_their_mean_size": 29.6}}}]}